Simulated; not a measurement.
{"formula": "LaMg9Pd3", "space_group": "C2/m", "property": "plasma frequency and Fermi velocity", "method": {"name": "r²SCAN", "program": "The DFT code and BoltzTraP2 26.3.1", "known_error": "In our tests on 28 metals, its plasma frequencies missed the measured ones by 13% in the median and were mostly too high, most of all in the magnets Fe and FeSn, at 1.7 and 2.6 times the measured."}, "notes": ["BoltzTraP2 interpolated the bands from 4599 irreducible k-points. The sums over the Fermi surface are at 300 K, without spin–orbit coupling. The plasma frequency is Drude's, unscreened. All electrons are taken to have one mean free path λ, which isn't calculated. Correlations that make electrons heavier are left out."], "structure": {"cell": {"a": 5.591, "b": 14.08, "c": 7.256, "beta": 111.15}, "sites": [["La", "2a", 0, 0, 0], ["Mg", "2c", 0, 0, 0.5], ["Mg", "8j", 0.0932, 0.3866, 0.214], ["Mg", "8j", 0.1627, 0.1785, 0.3287], ["Pd", "2d", 0, 0.5, 0.5], ["Pd", "4e", 0.25, 0.25, 0]], "relaxed_in": "r²SCAN", "starting_structure": "a calculated one from the Alexandria database"}, "values": {"plasma_frequency_eV": 3.63, "rms_fermi_velocity_1e5_m_per_s": 4.55, "resistivity_times_mean_free_path_1e-16_ohm_m2": 18.8, "lowest_plasma_frequency_eV": 3.38, "highest_plasma_frequency_eV": 4.05, "resistivity_times_mean_free_path_along_best_axis_1e-16_ohm_m2": 16.3, "resistivity_times_mean_free_path_along_worst_axis_1e-16_ohm_m2": 21.0}, "ground_state": {"method": "r²SCAN", "program": "dft", "energy_above_hull_meV_per_atom": 44, "magnetic_order": "none"}, "notes_on_the_results": {"notes": ["The plasma frequency is 4.05 eV at 4° from the normal to the ab plane, 3.43 at 4° from a and 3.38 along b, with a root mean square of 3.63. On their own k-mesh, these sums have 0.50 states per eV and atom at the Fermi level.", "The resistivity times λ is 16.3 × 10⁻¹⁶ Ω m² at 9° from the normal to the ab plane, 19.7 at 9° from a and 21.0 along b, with a harmonic mean of 18.8."]}, "run_times": {"this_property": ["r²SCAN single point with band energies, 13 runs (13 atoms, 192 k-points): from 14 s (bands at 104 k-points) to 43 s (bands at 635 k-points) on 16 vCPUs, summing to 6.5 min.", "BoltzTraP2, band interpolation and Boltzmann transport, 4 runs (13 atoms, 7 bands): from 3 s (104 irreducible k-points) to 15 s (1,759 irreducible k-points) on 4 vCPUs (AMD EPYC), summing to 26 s.", "BoltzTraP2, band interpolation and Boltzmann transport (13 atoms, 7 bands, 4,599 irreducible k-points): 49 s on 32 vCPUs (Intel Xeon).", "Together these used 2.2 vCPU-hours."]}}